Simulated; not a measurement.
{"step": "the O vacancy + H₂ → 2 H on its cations", "site": "a vacancy of O", "place": "1.2 Å into the amorphous Al₂O₃ from interface 1, amorphous InGaZnO₄ under amorphous Al₂O₃", "stack": "amorphous Al₂O₃ on amorphous InGaZnO₄", "series": ["the reactions of one O vacancy (at O101, a vacancy of O) in a stack of amorphous Al₂O₃ on amorphous InGaZnO₄, by the reagent", "the step the O vacancy + H₂ → 2 H on its cations, at the O vacancy of amorphous Al₂O₃ in a stack of amorphous Al₂O₃ on amorphous InGaZnO₄, by its depth at interface 1, amorphous InGaZnO₄ under amorphous Al₂O₃", "the O vacancy + H₂ → 2 H on its cations, at the vacancy that O101 leaves in a stack of amorphous Al₂O₃ on amorphous InGa₃Zn₂O₈, and in stacks made from the same glass, by the channel's share of In among In and Ga"], "model": "The clean cell has 270 atoms and is 11.0 × 11.0 Å in the plane. It repeats 14 Å of amorphous InGaZnO₄ and 11 Å of amorphous Al₂O₃, with no vacuum. The periodic stack has 14 Å of amorphous InGaZnO₄ and 11 Å of amorphous Al₂O₃, with two abrupt interfaces and no hydrogen. Both glasses were melted and quenched together, with walls to keep their cations from mixing, on the learned potential NEP89, and then annealed on the learned potential PET-MAD, while a restraint kept the layers from polarising along the normal. This one was chosen from 8 that r²SCAN relaxed, by their energies, gaps, built-in fields and odd coordinations. r²SCAN aged it by keeping whichever of 630 local disturbances lowered it, and relaxed its atoms and its period at a fixed area. The disorder of so small a cell leaves a built-in field of about 0.4 V/nm in the amorphous InGaZnO₄, in r²SCAN. It is one model of many possible local structures.", "method": "Plane-wave PAW DFT in our DFT code, with waves that fade out about a cutoff of 510 eV and end at 561, the one k-point (¼, ¼, ¼) and 0.01 eV of Gaussian smearing. A model of springs sketched routes for this step, with its possible partners and the sides from which they meet. A learned potential followed those, and proposed 2 routes. The meta-GGA r²SCAN took a single point at each one's top, and relaxed the ends of each, with all atoms free in a fixed lattice. It ran a climbing-image nudged elastic band of five inner images on 2 of them, and the one with about the lowest top is given, with a preference for the named bonds and for low ends. The screened hybrid HSE06 then relaxed that route's ends and band again. The values in the double range-separated hybrid HISS are single points on HSE06's structures. The values in r²SCAN+rVV10 and the GGA RPBE are single points on r²SCAN's structures. The periodic images of each stage's fitted dipole are removed by this study's own model of layered dielectrics. Every functional's start, top and end were solved with a search for lower electronic states. This is one step at one site of one model, and another mechanism can be lower. The energies have no vibrations, tunnelling or temperature.", "known_errors": "Against 10 measured activation energies of H₂'s reaction with dangling bonds and of the H's loss, with zero-point terms, HSE06 was 0.35 eV off on average (16% of their size). That missed our marks, but beat predicting no change between like cases. The others' mean misses were: HISS 0.36 eV (17%), r²SCAN 0.39 eV (18%). At the Si and Ge of a channel, its barriers counted from H₂ in the gas were on average 0.33 eV too low (21%), and its energies to free an H atom 0.48 eV too high (18%). Some of the measured barriers count from H₂ dissolved in the oxide, which could move that first error by 0.1 eV (6%) either way. Those are all in Si, SiGe, SiC or SiO₂, and no other material's, passivant's or step's energy was checked. In 162 cases drawn at random, a wider search from another seed found a top over 0.1 eV lower in r²SCAN for 11, by up to 1.05 eV (65% of its barrier). In 124 cases, VASP's r²SCAN barrier on the same structures differed by 0.01 eV on average (0.9%). A site alone was relaxed once from the clean stack's structure, with no search for lower forms. ", "notes": ["In HSE06 and r²SCAN an atom over 5 Å away moves by over 0.4 Å between the ends, so the energies may include a change in the stack itself.", "The two paths differ in whether In21–O72 and O139–Al141 change, so some of the functionals' spread may come from that."], "conventions": "The reaction energy is the end's less the start's. Each is this route's own local minimum, with the reactants or the products side by side, and their lowest form can lie well under it. Atoms keep their numbers in the clean stack, but for added ones and the site's own H, which follow those, and z runs across the layers. Each near atom is given in one periodic image, so a bond may cross the cell's edge. An IAO charge is an atom's charge in our DFT code's intrinsic atomic orbitals.", "bonds_in_HSE06": {"broken": ["Ga11–Al178", "In21–O72", "In37–O218", "In39–O117", "Zn44–O104", "Al164–O216", "H271–H272"], "formed": ["Ga11–H272", "In22–O65", "In37–O100", "In39–O72", "O139–Al141", "Al164–H271", "Al178–H271", "Al178–H272"]}, "barrier_eV": {"HSE06": 1.11, "HISS": 1.22}, "reverse_barrier_eV": {"HSE06": 1.23, "HISS": 1.5}, "reaction_energy_eV": {"HSE06": -0.12, "HISS": -0.28}, "agreement_of_the_functionals": {"spread_of_the_barrier": "0.17 eV, or 15% of HSE06's barrier", "all_give_the_reaction_energy_one_sign": false}, "paths": {"HSE06": {"distance_along_it_angstrom": [0.0, 1.68, 3.35, 4.86, 5.91, 7.56, 9.21], "uncorrected_energy_eV": [0.0, 0.28, 0.72, 1.11, 0.6, 0.06, -0.12], "lengths_angstrom": {"Ga11–Al178": [2.41, 2.4, 2.44, 2.55, 2.86, 2.82, 2.84], "Ga11–H272": [2.49, 2.29, 2.21, 1.86, 1.56, 1.6, 1.61], "In21–O72": [2.37, 2.38, 2.39, 2.39, 2.4, 2.4, 2.74], "In22–O65": [3.13, 3.13, 3.11, 3.06, 2.99, 2.95, 2.41], "In37–O100": [2.92, 2.88, 2.85, 2.77, 2.67, 2.62, 2.22], "In37–O218": [2.42, 2.45, 2.44, 2.46, 2.54, 2.66, 3.34], "In39–O72": [3.25, 3.26, 3.23, 3.18, 3.16, 3.16, 2.37], "In39–O117": [2.26, 2.25, 2.2, 2.18, 2.19, 2.28, 3.21], "Zn44–O104": [2.26, 2.25, 2.27, 2.26, 2.32, 2.54, 2.78], "O139–Al141": [2.65, 2.65, 2.55, 2.41, 2.35, 2.3, 2.25], "Al164–O216": [2.0, 1.98, 2.66, 3.0, 3.06, 2.95, 2.96], "Al164–H271": [2.85, 2.68, 2.05, 1.65, 1.55, 1.68, 1.69], "Al178–H271": [4.01, 3.68, 3.29, 2.76, 2.48, 1.85, 1.82], "Al178–H272": [3.81, 3.0, 2.63, 1.96, 1.61, 1.76, 1.85], "H271–H272": [0.74, 0.74, 0.77, 0.95, 1.56, 1.94, 1.99]}}}, "rates": {"about": "Estimates as (kT/h) exp(−barrier/kT), with any zero-point term above, and with no entropy or tunnelling. They are for atoms that already lie as at that end, so the supply of a reactant isn't in them. A barrier under 0.15 eV has none, nor has a path with no top between its ends, or an end that is held or that lies over a dip. The isotope ratio is from the harmonic partition functions of the modes above. An error of 0.1 eV is a factor of 18 at 125 °C, and of 6 at 400 °C.", "forward at 125 °C": {"log10_per_second": {"HSE06": -0.6, "HISS": -2.0}, "spread_in_decades": 2.2, "rate_over_that_with_D_for_every_moving_H": 2.4}, "forward at 400 °C": {"log10_per_second": {"HSE06": 5.2, "HISS": 4.3}, "spread_in_decades": 1.3, "rate_over_that_with_D_for_every_moving_H": 2.1}, "reverse at 125 °C": {"log10_per_second": {"HSE06": -1.9, "HISS": -5.3}, "spread_in_decades": 8.5, "rate_over_that_with_D_for_every_moving_H": 1.7}, "reverse at 400 °C": {"log10_per_second": {"HSE06": 4.4, "HISS": 2.4}, "spread_in_decades": 5.0, "rate_over_that_with_D_for_every_moving_H": 1.5}}, "electrons_in_HSE06": {"gap of amorphous InGaZnO₄, eV": 2.62, "start": {"iao_charges": {"H271": 0.02, "H272": 0.02, "Al178": 1.01, "Al164": 1.31, "Ga11": 0.65}, "localised orbitals over the valence edge of amorphous InGaZnO₄": [{"eV": 1.32, "spin": "both", "filling": 1.0, "largest_shares": {"Ga11": 0.28, "Al178": 0.23, "O216": 0.08, "O264": 0.06}}]}, "top": {"iao_charges": {"H271": -0.17, "H272": 0.04, "Al178": 1.09, "Al164": 1.28, "Ga11": 0.78}, "localised orbitals over the valence edge of amorphous InGaZnO₄": [{"eV": 1.67, "spin": "both", "filling": 1.0, "largest_shares": {"H271": 0.21, "H272": 0.15, "Ga11": 0.15, "Al178": 0.1}}]}, "end": {"iao_charges": {"H271": -0.29, "H272": -0.19, "Al178": 1.21, "Al164": 1.29, "Ga11": 0.94}, "localised orbitals over the valence edge of amorphous InGaZnO₄": [{"eV": 0.24, "spin": "both", "filling": 1.0, "largest_shares": {"H271": 0.26, "H272": 0.19, "O137": 0.11, "O193": 0.06}}]}}, "ends_in_HSE06": {"start": [{"atom": "H271", "bonds_angstrom": {"H272": 0.745}}, {"atom": "H272", "bonds_angstrom": {"H271": 0.745}}, {"atom": "Al178", "bonds_angstrom": {"O262": 1.766, "O264": 1.782, "O122": 1.799, "Ga11": 2.409}, "bond_angles_degrees": [78.5, 101.9, 104.7, 110.0, 111.2, 146.3]}, {"atom": "Al164", "bonds_angstrom": {"O240": 1.769, "O215": 1.771, "O137": 1.791, "O216": 1.998}, "bond_angles_degrees": [87.0, 98.8, 100.5, 103.3, 121.5, 148.0]}, {"atom": "Ga11", "bonds_angstrom": {"O193": 1.852, "O216": 1.922, "O106": 1.962, "Al178": 2.409}, "bond_angles_degrees": [85.6, 96.3, 108.9, 114.4, 118.3, 123.2]}], "end": [{"atom": "H271", "bonds_angstrom": {"Al164": 1.688, "Al178": 1.818}, "bond_angles_degrees": [158.1]}, {"atom": "H272", "bonds_angstrom": {"Ga11": 1.609, "Al178": 1.852}, "bond_angles_degrees": [110.0]}, {"atom": "Al178", "bonds_angstrom": {"O262": 1.776, "O122": 1.777, "O264": 1.79, "H271": 1.818, "H272": 1.852}}, {"atom": "Al164", "bonds_angstrom": {"H271": 1.688, "O137": 1.737, "O240": 1.748, "O215": 1.77}, "bond_angles_degrees": [88.8, 102.5, 107.7, 112.4, 113.0, 130.2]}, {"atom": "Ga11", "bonds_angstrom": {"H272": 1.609, "O193": 1.812, "O216": 1.835, "O106": 1.863}, "bond_angles_degrees": [85.1, 93.8, 110.0, 119.0, 121.3, 130.5]}]}, "near_atoms_in_HSE06_angstrom": {"start": {"H272": [-1.76, 0.12, -1.78], "H271": [-2.03, 0.59, -1.26], "Ga11": [0.68, 0.3, -1.34], "Al178": [1.05, -1.51, 0.21], "Al164": [-0.6, 1.73, 0.92], "O216": [0.36, 2.11, -0.79], "O262": [0.33, -2.58, 1.41], "O137": [-0.84, 0.62, 2.31], "O264": [1.18, -2.35, -1.36], "O122": [2.68, -1.1, 0.87], "O193": [0.07, -0.23, -3.0], "O240": [-2.24, 2.1, 0.4], "O215": [0.43, 2.96, 1.67], "O61": [-3.05, -0.32, 0.86], "O106": [2.56, 0.84, -1.5], "O199": [1.29, -0.77, 3.24], "Al183": [2.7, -0.17, 2.37], "O205": [2.78, 1.51, 1.84], "Zn47": [-0.95, 3.29, -1.78], "Al179": [2.41, 2.63, -1.13], "Zn44": [-0.03, -2.15, -3.15], "Al184": [-2.54, -0.23, 2.65], "Al172": [-3.91, 1.19, 0.68], "Al154": [2.06, 3.05, 2.32], "O83": [-3.75, -1.64, -1.5], "Al192": [0.53, 4.48, 0.64], "O226": [-1.14, 4.35, 0.03], "O246": [-2.43, 2.75, -2.84], "Al157": [1.35, -4.06, 1.62], "O253": [-3.23, -0.02, -3.79], "O204": [-4.46, 1.1, -1.07], "Zn43": [0.74, 0.07, -4.72], "Ga8": [-4.36, -0.16, -2.38], "Al153": [-2.86, 3.74, 0.71], "Ga18": [-2.44, 1.56, -4.22], "O104": [0.41, -2.04, -5.36], "O117": [4.83, -0.31, -2.86], "Al141": [-1.44, -1.74, 5.49], "In39": [4.1, -1.15, -4.83], "O139": [-1.62, -4.12, 6.64], "O218": [-5.35, -0.43, -6.05], "O72": [4.98, -3.5, -6.89], "In37": [4.73, -1.01, -8.21], "In21": [3.54, -4.19, -8.65], "In22": [2.42, -1.47, -10.93], "O100": [4.86, 0.11, -10.91], "O65": [0.38, -1.05, 12.37]}, "top, those over 0.1 Å from the start": {"H272": [0.0, 0.0, 0.0], "H271": [-0.79, 0.36, 0.38], "Ga11": [0.97, 0.33, -1.55], "Al178": [1.16, -1.58, 0.12], "Al164": [-0.97, 1.73, 1.28], "O216": [0.67, 2.14, -1.19], "O137": [-1.12, 0.76, 2.71], "O264": [1.25, -2.39, -1.42], "O193": [0.14, -0.25, -3.08], "O240": [-2.43, 2.13, 0.42], "O215": [0.36, 2.86, 1.53], "O61": [-3.13, -0.32, 0.96], "O106": [2.84, 0.81, -1.62], "O199": [1.13, -0.77, 3.26], "Al183": [2.59, -0.18, 2.43], "Zn47": [-0.84, 3.22, -1.81], "Al179": [2.43, 2.68, -1.26], "Al184": [-2.72, -0.28, 2.82], "Al172": [-4.01, 1.17, 0.77], "Al154": [1.95, 3.02, 2.29], "Al192": [0.48, 4.43, 0.55], "Al157": [1.28, -4.12, 1.58], "O253": [-3.03, -0.07, -3.71], "O204": [-4.6, 1.08, -1.03], "Zn43": [0.85, 0.07, -4.78], "Al153": [-3.0, 3.82, 0.54], "Ga18": [-2.31, 1.53, -4.22], "O117": [5.05, -0.18, -3.16], "Al141": [-1.54, -1.91, 5.58], "In39": [4.2, -1.13, -4.93], "O218": [-5.25, -0.43, -6.15], "In37": [4.77, -0.96, -8.33]}, "end, those over 0.1 Å from the start": {"H272": [-0.21, -0.37, -0.85], "H271": [0.39, 0.24, 0.96], "Ga11": [0.67, 0.57, -1.81], "Al178": [0.9, -1.36, 0.26], "Al164": [-0.64, 1.53, 1.33], "O216": [0.59, 2.31, -1.24], "O137": [-1.06, 0.72, 2.81], "O264": [1.06, -2.23, -1.29], "O122": [2.55, -1.03, 0.84], "O193": [0.05, -0.2, -3.33], "O240": [-2.12, 2.04, 0.56], "O215": [0.49, 2.86, 1.57], "O61": [-2.95, -0.36, 1.01], "O106": [2.51, 0.74, -1.58], "O199": [1.2, -0.8, 3.33], "Al183": [2.6, -0.21, 2.41], "Zn47": [-0.85, 3.46, -1.85], "Al179": [2.47, 2.61, -1.25], "Zn44": [-0.19, -2.07, -2.97], "Al184": [-2.64, -0.3, 2.88], "Al172": [-3.81, 1.16, 0.76], "O83": [-3.68, -1.61, -1.39], "Al192": [0.6, 4.4, 0.55], "O246": [-2.35, 2.87, -2.84], "O253": [-3.04, 0.04, -3.62], "O204": [-4.18, 1.19, -1.0], "Zn43": [1.0, -0.21, -4.93], "Ga8": [-4.26, -0.09, -2.26], "Al153": [-2.78, 3.69, 0.76], "Ga18": [-2.33, 1.63, -4.16], "O104": [0.53, -2.05, -5.65], "O117": [4.92, -0.26, -2.54], "Al141": [-1.53, -2.0, 5.65], "In39": [4.19, -1.48, -5.41], "O218": [-5.21, -0.31, -5.82], "O72": [4.94, -3.33, -6.69], "In37": [4.57, -0.85, -8.89], "In21": [3.45, -4.17, -8.82], "In22": [2.18, -1.48, -11.25], "O65": [0.6, -1.09, 12.6]}}, "run_times": ["r²SCAN relaxation in our DFT code (270 atoms): 71 s on 16 vCPUs (AMD EPYC).", "r²SCAN single point with a search for lower states in our DFT code, 5 runs (269 to 271 atoms): 135 to 281 s each on 16 vCPUs (AMD EPYC).", "sketches of the reaction's routes from a model of springs: 5 s on 2 vCPUs (AMD EPYC).", "searches for saddles and their ends with a learned potential, and not DFT (271 atoms): 32 s on one shared H100.", "r²SCAN single point in our DFT code, 2 runs (271 atoms): 64 to 69 s each on 16 vCPUs (AMD EPYC, Intel Xeon).", "r²SCAN relaxation of a reaction's end in our DFT code, 5 runs (269 to 271 atoms): 87 to 267 s each on 16 vCPUs (AMD EPYC).", "r²SCAN elastic band in our DFT code, 2 runs (271 atoms): 1,162 to 1,951 s each on 16 vCPUs (AMD EPYC).", "HSE06 relaxation in our DFT code (270 atoms): 19 s on one H200.", "HSE06 single point with a search for lower states in our DFT code, 4 runs (269 to 271 atoms): 34 to 37 s each on one H200.", "HSE06 relaxation of a reaction's end in our DFT code (271 atoms): 18 s on one H100.", "HSE06 relaxation of a reaction's end in our DFT code, 2 runs (269 to 271 atoms): 16 to 25 s each on one H200.", "HSE06 elastic band in our DFT code (271 atoms): 154 s on one H100.", "HSE06 single point with a search for lower states in our DFT code (271 atoms): 38 s on one H100.", "HISS single point with a search for lower states in our DFT code, 4 runs (269 to 271 atoms): 53 to 64 s each on one H200.", "HISS single point with a search for lower states in our DFT code (270 atoms): 63 s on one H100.", "RPBE single point with a search for lower states in our DFT code, 5 runs (269 to 271 atoms): 80 to 154 s each on 16 vCPUs (AMD EPYC, Intel Xeon).", "r²SCAN+rVV10 single point with a search for lower states in our DFT code, 5 runs (269 to 271 atoms): 106 to 208 s each on 16 vCPUs (AMD EPYC, Intel Xeon).", "r²SCAN displacements of hydrogen in our DFT code, 3 runs (271 atoms): 338 to 479 s each on 16 vCPUs (AMD EPYC)."]}